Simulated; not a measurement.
{"formula": "Ti5MoMn4", "space_group": "P4/mmm", "property": "relaxed structure and formation energy", "method": {"name": "r²SCAN", "program": "dft", "known_error": "On magnetic metals in our tests, it missed measured formation enthalpies by 0.08 eV per atom and volumes by 2% on average. Its competing phases and elements may have used any of our builds. Put on one zero, their energies agreed within 0.13 meV per atom in nine of ten, but about one magnetic run in fifty ended in another state."}, "notes": ["A learned potential took the relaxation's first steps, and DFT finished it. No distortion of lower symmetry was looked for, except any that an order of spins or orbitals brings, so the crystal may be unstable against one.", "The hull is built from a list of measured and predicted phases of these elements, in the same method. Most of those were relaxed by a learned potential and then loosely by DFT, which in a few left the potential's cell as it was.", "In our tests the cohesive energies of 22 transition metals missed by 0.4 eV per atom on average, and a compound carries its elements' errors in proportion.", "The states at the Fermi level are averaged over about 0.1 eV.", "A label such as Ti1 counts that element's sites, in the structure's order.", "The formation energy is relative to ω-Ti (lower in r²SCAN than its usual form), bcc Mo and antiferromagnetic δ-Mn (lower in r²SCAN than its usual form).", "Our list of phases has no other structure of this formula, so none was compared.", "r²SCAN can give a metal moments that are too large, or that the real one lacks, and can choose the wrong order.", "r²SCAN's large moments on Mn made several metals' volumes over 5% too large in our tests."], "values": {"formation_energy_eV_per_atom": -0.102, "energy_above_hull_meV_per_atom": 21, "cohesive_energy_eV_per_atom": 4.3, "band_gap_eV": 0.0, "states_at_fermi_level_per_eV_per_atom": 1.19, "unenhanced_sommerfeld_coefficient_mJ_per_K2_per_mol_of_atoms": 2.8, "density_g_per_cm3": 6.11, "volume_Å3_per_atom": 15.07, "magnetic_order": "antiferromagnetic", "kind_of_order_is_decided_in_this_method": true, "net_moment_μB_per_formula_unit": 0.0, "dimensions_of_bonding": 3, "is_polar": false, "nearest_neighbours_Å": {"Ti–Mn": 2.66, "Ti–Mo": 2.69}, "neighbours": {"Ti1": "8 Mn at 2.69 Å and 6 Ti (2 at 2.99 and 4 at 3.15 Å)", "Ti2": "8 Mn (4 at 2.66 and 4 at 2.68 Å) and 6 Ti (1 at 2.99, 1 at 3.09 and 4 at 3.15 Å)", "Ti3": "4 Mo at 2.69 Å, 4 Mn at 2.76 Å and 6 Ti (1 at 3.01, 1 at 3.09 and 4 at 3.15 Å)", "Mo": "8 Ti at 2.69 Å, 2 Mn at 3.14 Å and 4 Mo at 3.15 Å", "Mn1": "8 Ti (4 at 2.68 and 4 at 2.69 Å) and 6 Mn (1 at 2.94, 1 at 3.01 and 4 at 3.15 Å)", "Mn2": "8 Ti (4 at 2.66 and 4 at 2.76 Å), 5 Mn (1 at 2.94 and 4 at 3.15 Å) and 1 Mo at 3.14 Å"}, "lowest_mixture_of_other_formulas": [{"formula": "TiMn", "space_group": "Pm-3m", "share_of_atoms": 0.8, "formation_energy_eV_per_atom": -0.124, "structure_is_by_analogy": true}, {"formula": "Ti3Mo2", "space_group": "R-3m", "share_of_atoms": 0.125, "formation_energy_eV_per_atom": -0.101, "structure_is_by_analogy": true}, {"formula": "TiMo2", "space_group": "I4/mmm", "share_of_atoms": 0.075, "formation_energy_eV_per_atom": -0.147, "structure_is_from": "OQMD"}], "energy_above_that_mixture_meV_per_atom": 21}, "structure": {"cell": {"a": 3.153, "c": 15.162}, "sites": [["Ti", "1a", 0, 0, 0], ["Ti", "2g", 0, 0, 0.197], ["Ti", "2g", 0, 0, 0.4006], ["Mo", "1d", 0.5, 0.5, 0.5], ["Mn", "2h", 0.5, 0.5, 0.0994], ["Mn", "2h", 0.5, 0.5, 0.2932]], "relaxed_in": "r²SCAN", "before_relaxation": {"source": "a calculated one from the Alexandria database", "space_group": "P4/mmm", "cell": {"a": 2.998, "c": 15.391}, "sites": [["Ti", "1a", 0, 0, 0], ["Ti", "2g", 0, 0, 0.1939], ["Ti", "2g", 0, 0, 0.3848], ["Mo", "1d", 0.5, 0.5, 0.5], ["Mn", "2h", 0.5, 0.5, 0.0967], ["Mn", "2h", 0.5, 0.5, 0.2923]]}}, "run_times": {"relaxation_and_ground_state": ["The learned potential PET-OMat, first guess at the structure, which DFT may not use (10 atoms): 7 s on 4 vCPUs (Intel Xeon).", "r²SCAN single point, 3 runs (10 atoms, spin-polarised): from 32 s (64 k-points) to 52 s (256 k-points, light settings) on 4 vCPUs (AMD EPYC), summing to 2.2 min.", "r²SCAN single point, 10 runs (20 atoms, 128 k-points, spin-polarised, light settings): 16 s to 7.2 min each on 16 vCPUs (AMD EPYC), summing to 36 min.", "r²SCAN relaxation, 3 runs (spin-polarised): from 35 s (10 atoms, 324 k-points, 11 steps) to 93 s (20 atoms, 288 k-points, 7 steps) on 16 vCPUs (AMD EPYC), summing to 2.8 min.", "r²SCAN single point, 10 runs (10 atoms, spin-polarised): from 14 s (256 k-points, light settings) to 47 s (576 k-points) on 4 vCPUs (AMD EPYC), summing to 4.8 min.", "r²SCAN single point, 15 runs (spin-polarised): from 13 s (20 atoms, 128 k-points, light settings) to 41 s (40 atoms, 64 k-points, light settings) on 16 vCPUs (AMD EPYC), summing to 5.8 min.", "r²SCAN relaxation (20 atoms, 144 k-points, spin-polarised, 9 steps): 1.9 min on 16 vCPUs (AMD EPYC).", "r²SCAN single point with band energies (20 atoms, 288 k-points, bands at 120 k-points, spin-polarised): 62 s on 16 vCPUs (AMD EPYC).", "Together these used 13 vCPU-hours."]}}